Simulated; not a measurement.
{"formula": "MgHfZr2N4", "space_group": "P2/m", "property": "electric field gradients and quadrupole couplings", "method": {"name": "r²SCAN", "program": "dft", "known_error": "In our tests on 74 crystals, 83 quadrupole couplings of various elements lay typically 10% from the measured ones, and within 25% four times in five, though small ones can be far off."}, "notes": ["The gradients are for atoms at rest. Vzz is the tensor's principal value of largest size. A coupling is the size of eQVzz/h, for the isotope's tabulated quadrupole moment Q (Stone, IAEA, INDC(NDS)-0833, 2021). A site's number counts its element's sites in the structure's order.", "Spin–orbit coupling is left out, which can move the gradients at and beside Hf. In our tests it moved some heavy elements' by next to nothing, and Bi's in Bi₂Se₃ by over half."], "structure": {"cell": {"a": 5.523, "b": 3.203, "c": 5.549, "beta": 109.34}, "sites": [["Mg", "1a", 0, 0, 0], ["Hf", "1e", 0.5, 0.5, 0], ["Zr", "1f", 0, 0.5, 0.5], ["Zr", "1g", 0.5, 0, 0.5], ["N", "2m", 0.2531, 0, 0.7579], ["N", "2n", 0.2535, 0.5, 0.2489]], "relaxed_in": "r²SCAN", "starting_structure": "a calculated one from the Alexandria database"}, "values": {"sites": {"Mg": {"Vzz_1e21_V_per_m2": -0.11, "asymmetry": 0.43, "isotope": "25Mg", "quadrupole_coupling_size_MHz": 0.529, "highest_NQR_line_MHz": 0.153}, "Hf": {"Vzz_1e21_V_per_m2": 2.16, "asymmetry": 0.54, "isotope": "177Hf", "quadrupole_coupling_size_MHz": 176, "highest_NQR_line_MHz": 36.6}, "Zr1": {"Vzz_1e21_V_per_m2": -1.16, "asymmetry": 0.09, "isotope": "91Zr", "quadrupole_coupling_size_MHz": 4.93, "highest_NQR_line_MHz": 1.48}, "Zr2": {"Vzz_1e21_V_per_m2": 1.16, "asymmetry": 0.72, "isotope": "91Zr", "quadrupole_coupling_size_MHz": 4.94, "highest_NQR_line_MHz": 1.37}, "N1": {"Vzz_1e21_V_per_m2": 0.33, "asymmetry": 0.4, "Vzz_axis": "along its bonds to Mg and Zr", "isotope": "14N", "quadrupole_coupling_size_MHz": 0.164, "highest_NQR_line_MHz": 0.14}, "N2": {"Vzz_1e21_V_per_m2": -0.45, "asymmetry": 0.34, "Vzz_axis": "along its bonds to Hf and Zr", "isotope": "14N", "quadrupole_coupling_size_MHz": 0.22, "highest_NQR_line_MHz": 0.184}}}, "ground_state": {"method": "r²SCAN", "program": "dft", "energy_above_hull_meV_per_atom": 35, "magnetic_order": "none"}, "notes_on_the_results": {"notes": ["By Löwdin's projections, N1's p orbital along the axis of Vzz holds 1.47 electrons, and the two across it 1.45 each on average; N2's p orbital along the axis of Vzz holds 1.47 electrons, and the two across it 1.49 each on average. These counts move charge from anions to cations, so they compare only between sites with like neighbours, and to about 0.03 electron. In our tests an imbalance of under 0.2 electron followed the gradient poorly.", "At Mg, Hf, Zr1 and Zr2, a coarser mesh of k-points may change the gradient by up to a quarter, or by 0.04 × 10²¹ V/m² where it is small."]}, "run_times": {"this_property": ["r²SCAN single point with electric field gradients, 2 runs (8 atoms): 16 s (1,920 k-points) and 39 s (4,368 k-points) on 16 vCPUs (AMD EPYC).", "r²SCAN single point (8 atoms, 972 k-points): 12 s on 16 vCPUs (AMD EPYC).", "Together these used 18 vCPU-minutes."]}}